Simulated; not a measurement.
{"formula": "Ni5MnSe8", "space_group": "F-43m", "property": "magnetic ground state among collinear orders", "method": {"name": "r²SCAN", "program": "dft", "known_error": "On metals of V to Ni other than oxides and halides in our tests, it told rightly whether a magnet has a net moment or is an antiferromagnet in 82 of 96, made strong magnets' net moments 14% too large on average, and gave moments to 13 of 22 that have no magnetic order. Its competing phases and elements may have used any of our builds. Put on one zero, their energies agreed within 0.13 meV per atom in nine of ten, but about one magnetic run in fifty ended in another state."}, "notes": ["The moments are spins alone, and a site's is that within a sphere whose radius is about 0.4 of its atom's shortest bond.", "A label such as Ni1 counts that element's sites, in the structure's order.", "Moments that are too large can reverse the polarisation's sign, as they do in iron.", "In our tests r²SCAN made most magnetic metals' net moments too large, a few by over half. A weak moment can be several times too large, and even a large one may not be real.", "Without a U, r²SCAN can turn an insulating sulfide or selenide with moments into a metal, as r²SCAN did GaV₄S₈ in our tests, though most such metals had no gap in HSE06 either."], "caution": "Some of these results are doubtful; see the notes after them.", "structure": {"cell": {"a": 10.122}, "sites": [["Ni", "4a", 0, 0, 0], ["Ni", "16e", 0.6256, 0.6256, 0.6256], ["Mn", "4c", 0.25, 0.25, 0.25], ["Se", "16e", 0.387, 0.387, 0.387], ["Se", "16e", 0.8664, 0.8664, 0.8664]], "relaxed_in": "r²SCAN", "starting_structure": "a calculated one from the Alexandria database"}, "values": {"magnetic_order": "ferrimagnetic", "kind_of_order_is_decided_in_this_method": true, "net_moment_μB_per_formula_unit": 2.19, "magnetisation_T": 0.099, "site_moments_μB": {"Ni1": 0.75, "Ni2": -0.66, "Mn": 3.75, "Se1": -0.09, "Se2": 0.06}, "spin_polarisation_at_fermi_level_percent": -54, "list_of_orders": [{"order": "parallel spins (0.2 μB on only 4/5 of the Ni)", "energy_meV_per_magnetic_atom": 0}, {"order": "spins opposed in half of the Mn–Mn pairs at 7.13 Å (0.5 to 0.7 μB on Ni)", "energy_meV_per_magnetic_atom": 38}, {"order": "spins opposed in 2/3 of the Mn–Mn pairs at 7.13 Å (0.5 μB on only 4/5 of the Ni)", "energy_meV_per_magnetic_atom": 40}, {"order": "spins opposed in 2/3 of the Mn–Mn pairs at 7.13 Å (0.5 μB on Ni)", "energy_meV_per_magnetic_atom": 43}]}, "ground_state": {"method": "r²SCAN", "program": "dft", "energy_above_hull_meV_per_atom": 37}, "notes_on_the_results": {"notes": ["By their coarse meshes of k-points, the list's energies can be several meV off.", "The polarisation is averaged over about 0.1 eV, and is negative since it favours the minority spin.", "Spins are parallel out to 3.60 Å, and opposed in all of the Ni1–Ni2 pairs at 4.19 Å and in all of the Mn–Ni2 pairs at 4.20 Å.", "This is the lowest state found from 18 collinear starts. The list's distances and energies, per Ni or Mn atom, are from rougher runs with fewer k-points, on the structure relaxed from parallel spins. With the two compared states relaxed and with the full k-points, the best other state whose large spins aren't parallel lies 40 meV per Ni or Mn atom higher."]}}